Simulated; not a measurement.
{"formula": "C15H17NO4", "space_group": "P-1", "property": "refractive index and optical absorption", "method": {"name": "r²SCAN+rVV10 by independent particles, moved to HSE06's gap, without excitons, local fields, phonons or spin–orbit coupling", "program": "dft", "known_error": "In our tests on three crystals of molecules or rare-gas atoms the refractive index was 6 to 9% too high, partly because their relaxed cells are denser than the measured ones."}, "notes": ["Local fields, which are strong in a molecule or a molecular ion, would lower the index most along its bonds, and can halve the birefringence, though they hardly changed a carbonate's.", "The onsets rest on HSE06's gap, which is too narrow in such crystals, and leave out excitons, which lower a real edge and so take back much of that error, or reverse it. In our two tests, that gap lay 0.3 and 0.4 eV above the measured edge of absorption.", "Coordinates of k are in the reciprocal axes of the conventional cell.", "The remaining notes are on the crystal's structure and ground state.", "In a crystal of molecules, the gap in r²SCAN+rVV10 was typically 35 to 45% narrower than by G₀W₀ in our tests."], "structure": {"cell": {"a": 8.094, "b": 8.578, "c": 10.367, "alpha": 85.43, "beta": 77.3, "gamma": 63.96}, "sites": [["C", "2i", 0.0235, 0.0125, 0.2156], ["C", "2i", 0.0307, 0.894, 0.666], ["C", "2i", 0.0494, 0.4542, 0.7644], ["C", "2i", 0.1072, 0.0239, 0.8271], ["C", "2i", 0.1066, 0.1452, 0.3852], ["C", "2i", 0.1502, 0.522, 0.2285], ["C", "2i", 0.2143, 0.8358, 0.593], ["C", "2i", 0.2619, 0.459, 0.0911], ["C", "2i", 0.2758, 0.5729, 0.9902], ["C", "2i", 0.288, 0.9727, 0.7522], ["C", "2i", 0.3434, 0.8771, 0.6346], ["C", "2i", 0.3504, 0.2819, 0.0608], ["C", "2i", 0.3734, 0.5129, 0.863], ["C", "2i", 0.45, 0.2193, 0.934], ["C", "2i", 0.4591, 0.3355, 0.8338], ["H", "2i", 0.0481, 0.5717, 0.7989], ["H", "2i", 0.0691, 0.0937, 0.9198], ["H", "2i", 0.1198, 0.3489, 0.8276], ["H", "2i", 0.1247, 0.5298, 0.5749], ["H", "2i", 0.1439, 0.329, 0.5761], ["H", "2i", 0.1654, 0.9699, 0.1581], ["H", "2i", 0.1487, 0.6443, 0.2531], ["H", "2i", 0.2135, 0.4266, 0.3009], ["H", "2i", 0.2139, 0.7111, 0.0113], ["H", "2i", 0.2559, 0.7618, 0.5022], ["H", "2i", 0.3073, 0.3657, 0.6269], ["H", "2i", 0.3412, 0.192, 0.1388], ["H", "2i", 0.3881, 1.0038, 0.7852], ["H", "2i", 0.3845, 0.6023, 0.7853], ["H", "2i", 0.3892, 0.845, 0.3033], ["H", "2i", 0.4082, 0.1304, 0.4021], ["H", "2i", 0.4804, 0.9188, 0.088], ["O", "2i", 0.0421, 0.2646, 0.4714], ["O", "2i", 0.2811, 0.0588, 0.339], ["O", "2i", 0.4568, 0.7164, 0.2941], ["O", "2i", 0.481, 0.1785, 0.4389], ["N", "2i", 0.1663, 0.4154, 0.6275]], "relaxed_in": "r²SCAN+rVV10", "starting_structure": "a measured one from the Crystallography Open Database"}, "values": {"refractive_index_at_long_wavelengths": 1.76, "electronic_permittivity": 3.1, "refractive_index_at_589_nm": 1.81, "refractive_index_at_589_nm_by_polarisation": {"at 51° from c": 1.68, "at 19° from a": 1.79, "at 42° from c": 1.94}, "birefringence_at_long_wavelengths": 0.231, "birefringence_at_589_nm": 0.259, "abbe_number": 23, "onset_of_direct_absorption_at_1_per_μm_eV": 4.02, "onset_above_band_gap_eV": 0.11, "onset_of_direct_absorption_at_10_per_μm_eV": 4.35, "direct_absorption_at_589_nm_per_μm": 0, "efficiency_of_an_ideal_solar_cell_0.5_μm_thick_by_direct_absorption_percent": 0.0}, "ground_state": {"method": "r²SCAN+rVV10", "program": "dft", "energy_above_hull_meV_per_atom": 139, "magnetic_order": "none"}, "notes_on_the_results": {"notes": ["Every transition is moved up by 0.81 eV, which makes the least direct gap 4.00 eV, as in HSE06. The band gap in HSE06 is 3.90 eV, and without phonons nothing is absorbed between the two.", "The transition across r²SCAN+rVV10's least direct gap, at a point near k = (0.33, 0, 0.42), is weak: its Kane energy 2|p|²/m is 0.02 eV, as a mean over polarisations. The first transition at that point whose mean Kane energy is 1 eV or more lies 1.19 eV higher.", "Some polarisation reaches 1 per μm at 4.00 eV, and each has done so by 4.71 eV. But they don't all reach it at once until 5.03 eV.", "Up to 11 eV, the mean ε₂, smoothed by 0.1 eV, has peaks of 1.8 at 4.5 eV, 4.4 at 5.5 eV, 4.0 at 6.1 eV and 1.2 at 8.7 eV."]}, "run_times": {"this_property": ["HSE06 single point with band energies (74 atoms, 12 k-points, bands at 7 k-points): 59 s on 32 vCPUs (Intel Xeon).", "r²SCAN+rVV10 single point with independent-particle optics (74 atoms, 32 k-points, 16-point k-mesh for the optics, 270 bands, k·p interpolation between the k-points): 78 s on 16 vCPUs (Intel Xeon).", "r²SCAN+rVV10 single point with independent-particle optics (74 atoms, 32 k-points, 1 k-point for the optics, 99 empty bands): 68 s on 16 vCPUs (Intel Xeon).", "Together these used 70 vCPU-minutes."]}}